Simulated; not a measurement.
{"formula": "CaMg(CO3)2", "space_group": "R-3", "property": "spin–orbit splittings at the band edges", "method": {"name": "r²SCAN with spin–orbit coupling", "program": "dft", "known_error": "In our tests on 11 semiconductors with no atom heavier than tellurium, r²SCAN's split-off energies were typically 5% under the measured ones (in Carrier and Wei, arXiv:cond-mat/0403409), while its gaps are usually too narrow, and its spin splittings have had only one test against measurement (Sakano et al., arXiv:1205.3005)."}, "notes": ["The bands, and so the gap, were made self-consistent with spin–orbit coupling, with no atom moved.", "The crystal has an inversion, which with time reversal keeps every level twofold, so no band's spins are split.", "Coordinates of k are in the reciprocal axes of the conventional cell.", "The remaining notes are on the crystal's structure and ground state.", "The gap in r²SCAN is typically 20 to 30% too narrow, by our tests."], "structure": {"cell": {"a": 4.81, "c": 15.938}, "sites": [["Ca", "3a", 0, 0, 0], ["Mg", "3b", 0, 0, 0.5], ["C", "6c", 0, 0, 0.2427], ["O", "18f", 0.0344, 0.2827, 0.2437]], "relaxed_in": "r²SCAN", "starting_structure": "a measured one from the Crystallography Open Database"}, "values": {"r²SCAN_gap_without_the_coupling_eV": 5.87, "r²SCAN_gap_with_the_coupling_eV": 5.87, "valence_top_at": "near k = (0.45, 0.14, 0.03)", "conduction_bottom_at": "near k = (0, 0, 1.22)", "valence_spin_splitting_meV": 0, "valence_spin_splitting_coefficient_α_eV_Å": 0, "conduction_spin_splitting_meV": 0, "conduction_spin_splitting_coefficient_α_eV_Å": 0}, "ground_state": {"method": "r²SCAN", "program": "dft", "energy_above_hull_meV_per_atom": 0, "magnetic_order": "none"}, "notes_on_the_results": {"notes": ["Without the coupling, neither edge is a threefold level that lies clear of the other bands, so no split-off energy is given."]}, "run_times": {"this_property": ["r²SCAN+SOC single point with band energies (10 atoms, 98 k-points, with a search for the band edges): 43 s on 16 vCPUs (AMD EPYC)."]}}